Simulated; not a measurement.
{"formula": "C14H13N5OZn", "space_group": "P-1", "property": "refractive index and optical absorption", "method": {"name": "r²SCAN+rVV10 by independent particles, moved to HSE06's gap, without excitons, local fields, phonons or spin–orbit coupling", "program": "dft", "known_error": "In our tests on 54 crystals with direct gaps over 1.2 eV, it missed the refractive index measured below the gap by 3% on average, while Abbe numbers were about a quarter too high, and absorption near the edge was often only half the measured."}, "notes": ["Local fields would lower the index and the absorption most for light polarised perpendicular to its chains.", "The onsets share the error of HSE06's gap. In our tests on 150 semiconductors to which it gave 1 to 4 eV, HSE06 missed the measured gap by 0.3 eV on average, and was up to about 1 eV too narrow in ionic ones.", "Coordinates of k are in the reciprocal axes of the conventional cell.", "The remaining notes are on the crystal's structure and ground state.", "r²SCAN makes azides too stable beside N₂. So an azide can seem stable though the real one would release energy by giving off N₂.", "The gap in r²SCAN+rVV10 is typically 20 to 30% too narrow, by our tests."], "structure": {"cell": {"a": 6.044, "b": 10.413, "c": 11.253, "alpha": 67.3, "beta": 87.41, "gamma": 79.67}, "sites": [["Zn", "2i", 0.2431, 0.0493, 0.0248], ["C", "2i", 0.0164, 0.9541, 0.7317], ["C", "2i", 0.0538, 0.3045, 0.2496], ["C", "2i", 0.0652, 0.773, 0.6476], ["C", "2i", 0.1022, 0.9043, 0.6385], ["C", "2i", 0.1331, 0.2477, 0.1589], ["C", "2i", 0.2738, 0.3252, 0.049], ["C", "2i", 0.3038, 0.3358, 0.8368], ["C", "2i", 0.307, 0.3853, 0.6077], ["C", "2i", 0.3401, 0.2843, 0.7344], ["C", "2i", 0.3462, 0.3489, 0.502], ["C", "2i", 0.4171, 0.1389, 0.7567], ["C", "2i", 0.4281, 0.2072, 0.5234], ["C", "2i", 0.4662, 0.1054, 0.6471], ["C", "2i", 0.4946, 0.679, 0.8977], ["O", "2i", 0.4421, 0.0379, 0.8726], ["N", "2i", 0.0946, 0.8701, 0.0876], ["N", "2i", 0.0986, 0.1207, 0.1692], ["N", "2i", 0.1592, 0.7454, 0.1348], ["N", "2i", 0.2109, 0.6239, 0.1796], ["N", "2i", 0.3012, 0.2578, 0.9569], ["H", "2i", 0.0388, 0.056, 0.7293], ["H", "2i", 0.0884, 0.407, 0.2389], ["H", "2i", 0.1278, 0.7325, 0.5746], ["H", "2i", 0.1941, 0.9682, 0.56], ["H", "2i", 0.1894, 0.4361, 0.0034], ["H", "2i", 0.2489, 0.4951, 0.5938], ["H", "2i", 0.2793, 0.4511, 0.8064], ["H", "2i", 0.3171, 0.4289, 0.4053], ["H", "2i", 0.3934, 0.6215, 0.9763], ["H", "2i", 0.4094, 0.7886, 0.8537], ["H", "2i", 0.4611, 0.1766, 0.4415], ["H", "2i", 0.4712, 1.0046, 0.3367], ["H", "2i", 0.4869, 0.3692, 0.1737]], "relaxed_in": "r²SCAN+rVV10", "starting_structure": "a measured one from the Crystallography Open Database"}, "values": {"refractive_index_at_long_wavelengths": 1.85, "electronic_permittivity": 3.43, "refractive_index_at_589_nm": 1.92, "refractive_index_at_589_nm_by_polarisation": {"at 10° from a": 1.63, "at 14° from c": 2.02, "nearly perpendicular to the ac plane": 2.07}, "birefringence_at_long_wavelengths": 0.389, "birefringence_at_589_nm": 0.44, "abbe_number": 16, "onset_of_direct_absorption_at_1_per_μm_eV": 3.41, "onset_above_band_gap_eV": 0.01, "onset_of_direct_absorption_at_10_per_μm_eV": 3.67, "direct_absorption_at_589_nm_per_μm": 0, "efficiency_of_an_ideal_solar_cell_0.5_μm_thick_by_direct_absorption_percent": 1.6}, "ground_state": {"method": "r²SCAN+rVV10", "program": "dft", "energy_above_hull_meV_per_atom": 234, "magnetic_order": "none"}, "notes_on_the_results": {"notes": ["Every transition is moved up by 0.80 eV, which makes the least direct gap 3.41 eV, as in HSE06. That is also its band gap.", "The transition across r²SCAN+rVV10's least direct gap, at the zone-boundary point k = (0, 0.5, 0), is weak: its Kane energy 2|p|²/m is 0.25 eV, as a mean over polarisations. The first transition at that point whose mean Kane energy is 1 eV or more lies 1.17 eV higher.", "Some polarisation reaches 1 per μm at 3.41 eV, and at 3.71 eV all of them do, a spread of 0.30 eV. The first polarisation lies at 31° from b and the last at 39° from c, 85° apart.", "Up to 10 eV, the mean ε₂, smoothed, has peaks of 1.2 at 3.8 eV, 3.6 at 4.9 eV, 3.5 at 5.5 eV and 5.0 at 6.5 eV.", "The remaining notes are on the crystal's structure and ground state.", "Its volume ends 5% smaller than in the measured structure from which it began. The calculation leaves out thermal and zero-point expansion."]}, "run_times": {"this_property": ["HSE06 single point with band energies (68 atoms, 16 k-points, bands at 1 k-point): 43 s on 32 vCPUs (AMD EPYC).", "r²SCAN+rVV10 single point with independent-particle optics, 2 runs (68 atoms, 36 k-points): 45 s (1 k-point for the optics, 94 empty bands) and 15 min (159 empty bands) on 16 vCPUs (AMD EPYC).", "Together these used 4.6 vCPU-hours."]}}